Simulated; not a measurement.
{"formula": "TlSr2YCl8", "space_group": "P2/m", "property": "relaxed structure and formation energy", "method": {"name": "r²SCAN+rVV10", "program": "our DFT code"}, "notes": ["The values with spin–orbit coupling rest on a further run, with no atom moved. All the others leave it out. In our tests on six compounds, our DFT code and VASP differed by 0.01 eV per atom on average in the coupling's effect on the formation energy.", "The hull is built from a list of measured and predicted phases of these elements, in the same method. Most of those were relaxed by a learned potential and then loosely by DFT, which in a few left the potential's cell as it was.", "In our tests the cohesive energies of 22 transition metals missed by 0.4 eV per atom on average, and a compound carries its elements' errors in proportion.", "Without spin–orbit coupling, which lowers free atoms of Tl, Pb, Bi and Po, the cohesive energy is too high.", "A label such as Cl1 counts that element's sites, in the structure's order.", "Our list of phases has no other structure of this formula, so none was compared.", "The gap of a halide in r²SCAN+rVV10 is typically 25 to 35% too narrow, by our tests."], "structure": {"cell": {"a": 6.434, "b": 8.963, "c": 6.566, "beta": 89.65}, "sites": [["Tl", "1a", 0, 0, 0], ["Sr", "2l", 0.5, 0.2493, 0.5], ["Y", "1b", 0, 0.5, 0], ["Cl", "2m", 0.2552, 0, 0.6131], ["Cl", "2n", 0.243, 0.5, 0.6639], ["Cl", "4o", 0.2414, 0.2901, 0.1454]], "relaxed_in": "r²SCAN+rVV10", "before_relaxation": {"source": "a calculated one from the Alexandria database", "space_group": "P2/m", "cell": {"a": 6.576, "b": 9.089, "c": 6.792, "beta": 90.04}, "sites": [["Tl", "1a", 0, 0, 0], ["Sr", "2l", 0.5, 0.25, 0.5], ["Y", "1b", 0, 0.5, 0], ["Cl", "2m", 0.2781, 0, 0.6382], ["Cl", "2n", 0.2611, 0.5, 0.6873], ["Cl", "4o", 0.2227, 0.292, 0.1663]]}}, "values": {"formation_energy_eV_per_atom": -2.505, "energy_above_hull_meV_per_atom": 84, "cohesive_energy_eV_per_atom": 4.26, "band_gap_eV": 4.36, "gap_is_direct": false, "least_direct_gap_eV": 4.4, "density_g_per_cm3": 3.3, "volume_Å3_per_atom": 31.56, "magnetic_order": "none", "formation_energy_with_spin_orbit_eV_per_atom": -2.49, "band_gap_with_spin_orbit_eV": 4.3, "least_direct_gap_with_spin_orbit_eV": 4.3, "dimensions_of_bonding": 3, "is_polar": false, "nearest_neighbours_Å": {"Y–Cl": 2.62, "Sr–Cl": 2.83, "Tl–Cl": 3.02}, "neighbours": {"Tl": "6 Cl (2 at 3.02 and 4 at 3.18 Å) [TlCl₆ octahedron, angles 70 to 110°]", "Sr": "6 Cl (2 at 2.83, 2 at 2.89 and 2 at 2.99 Å) [SrCl₆ octahedron, angles 76 to 102°]", "Y": "6 Cl (4 at 2.62 and 2 at 2.70 Å) [YCl₆ octahedron]", "Cl1": "2 Sr at 2.83 Å and 1 Tl at 3.02 Å", "Cl2": "1 Y at 2.70 Å and 2 Sr at 2.99 Å", "Cl3": "1 Y at 2.62 Å, 1 Sr at 2.89 Å and 1 Tl at 3.18 Å"}, "lowest_mixture_of_other_formulas": [{"formula": "SrCl2", "space_group": "Pnma", "share_of_atoms": 0.5, "formation_energy_eV_per_atom": -2.932, "structure_is_by_analogy": true}, {"formula": "TlY2Cl7", "space_group": "P2_1/c", "share_of_atoms": 0.278, "formation_energy_eV_per_atom": -2.433, "structure_is_by_analogy": true}, {"formula": "Tl2YCl5", "space_group": "Pnma", "share_of_atoms": 0.222, "formation_energy_eV_per_atom": -2.012, "structure_is_from": "Alexandria"}], "energy_above_that_mixture_meV_per_atom": 84}, "notes_on_the_results": {"notes": ["DFT reaches this structure both by itself and after a learned potential has taken the relaxation's first steps. No distortion of lower symmetry was looked for, except any that an order of spins or orbitals brings, so the crystal may be unstable against one.", "Through its 6 Cl, Tl shares edges with 2 Y, and corners with 8 Sr. Through its 6 Cl, Sr shares edges with 2 Sr, and corners with 4 Tl and 4 Y. Through its 6 Cl, Y shares edges with 2 Tl, and corners with 8 Sr.", "The formation energy is relative to hcp Tl, fcc Sr (ferromagnetic in r²SCAN+rVV10, unlike the real metal; the moments lower that metal by about 8 meV per Sr atom), hcp Y (ferromagnetic in r²SCAN+rVV10, unlike the real metal; the moments lower that metal by about 40 meV per Y atom) and Cl₂ molecules.", "The SrCl₂ in the mixture lies 9 meV per atom below a measured form, which is in space group Fm-3m (COD 1541509).", "No moments survive from a start with parallel spins.", "The band gap is indirect, from the zone-boundary point k = (0.5, 0.5, 0) to the zone-boundary point k = (0, 0, 0.5). The least direct gap lies at the zone-boundary point k = (0.5, 0.5, 0). Here k is in the reciprocal axes of the conventional cell."], "on_the_method": {"known_error": "On compounds with a large volume per atom in our tests, it missed measured formation enthalpies by 0.06 eV per atom and volumes by 1.7% on average. Its competing phases and elements may have used any of our builds. Put on one zero, their energies agreed within 0.13 meV per atom in nine of ten, but about one magnetic run in fifty ended in another state."}}, "run_times": {"relaxation_and_ground_state": ["The learned potential PET-MAD, first guess at the structure, which DFT may not use (12 atoms): 11 s on 4 vCPUs (AMD EPYC).", "Our DFT code, r²SCAN+rVV10 single point, 3 runs (12 atoms): from 10 s (3×3×3 k-mesh) to 15 s (24 k-points, spin-polarised) on 4 vCPUs (Intel Xeon), summing to 40 s.", "Our DFT code, r²SCAN+rVV10 relaxation, 4 runs (12 atoms): from 6 s (3×3×3 k-mesh, 4 steps) to 15 s (96 k-points, 2 steps) on 16 vCPUs (Intel Xeon), summing to 43 s.", "Our DFT code, r²SCAN+rVV10 single point with band energies, 2 runs (12 atoms, 24 k-points): 10 s (bands at 89 k-points) and 13 s (bands at 68 k-points) on 16 vCPUs (Intel Xeon).", "Our DFT code, r²SCAN+rVV10+SOC single point with band energies (12 atoms, 3×3×3 k-mesh, bands at 13 k-points): 18 s on 16 vCPUs (Intel Xeon).", "Together these used 26 vCPU-minutes."]}}